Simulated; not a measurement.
{"material": "Cmce Bi₂TeO₆(010) on Pnma GeSe(001)", "family": "junctions of semiconductors and insulators", "design": {"substrate": "GeSe", "film": "Bi2TeO6", "fit": 1}, "method": "One abrupt interface between two stoichiometric slabs in vacuum, at 0 K, with the film strained to the substrate. Indices are on the axes of each space group's standard setting. Each crystal was relaxed beforehand in r²SCAN+rVV10 in VASP. The learned potential PET-MAD ranked its faces and endings, and with D3 chose the arrangement, and but for magnetic metals and some other magnets set the film's thinning and inner displacements and each slab's far face, which DFT holds as they are. r²SCAN+rVV10 in our DFT code (PAW, 480 eV, dipole correction) relaxed up to 6 Å on each side of the interface, and the same atoms of each slab alone, for up to three pairs of endings. The values are those of the pair with the highest work of separation less the cost of its two cuts, which is the potential's less what the bare slabs gain in DFT. Band edges are those of the unstrained bulk crystals in HSE06, plus any spin–orbit shift from r²SCAN in VASP, lined up by the atoms' potentials in each slab's middle, and followed to the interface along any field there.", "check_against_measurements": {"summary": "The valence offsets were compared with published measurements on 103 pairs, whatever face was measured, and the conduction offsets on 40, many of them derived from measured gaps. They were 0.91 and 0.93 eV off (root mean square). Half of the valence offsets were within 0.38 eV, but 19 missed by over 1 eV, and the worst by 3.9 eV. Sorted afterwards, those with a face that is said to be made neutral by a partly filled plane, or with a warning of a field, did no better than predicting no change, and those with a gap of over 6 eV were about 1.2 eV off. The work and the dipole are unchecked. About a fifth of the library was added after this comparison: most of its magnets, ordered alloys and semimetals, every crystal of over 24 atoms, and those with Pr, Nd or a noble gas.", "properties": {"valence offset": {"bar": "missed, with a mean error in a change of 0.92 eV, against a bar of 0.35 and 1.76 for predicting no change", "least_change_taken_as_resolved": "0.95 eV"}, "conduction offset": {"bar": "missed, with a mean error in a change of 0.70 eV, against a bar of 0.35 and 1.42 for predicting no change", "least_change_taken_as_resolved": "0.95 eV"}}}, "known_limit": "Our DFT code often warns that a k-mesh, which is shifted off Γ, lacks the crystal's symmetry. For 107 bulk crystals with that warning, the HSE06 gaps were within 0.1 eV of VASP's. Its effect on the slabs is untested.", "warnings": ["Nothing tests how far the two crystals would react in time, or whether this interface could be grown. Other faces, endings or oxygen contents can give very different values."], "caution": "Some of these results are doubtful; see the notes after them.", "substrate": {"formula": "GeSe", "space_group": "Pnma", "lattice_lengths_A": [10.904, 3.785, 4.571], "face": "(001)", "cells_in_the_ending": 1, "outer_planes_before_relaxing": "Ge, Se₂ at 1.8 Å, Ge at 2.3 Å", "on_the_relaxed_bare_face": "each element's outermost atom lies at a depth of 0.0 Å for Ge and 1.3 Å for Se", "hse06_gap_eV": 1.33, "r2scan_rvv10_gap_without_spin_orbit_coupling_eV": 1.04, "spin_orbit_coupling_included": true, "bare_ionisation_energy_eV": 4.86, "bare_electron_affinity_eV": 3.53}, "film": {"formula": "Bi2TeO6", "space_group": "Cmce", "lattice_lengths_A": [5.362, 16.491, 5.373], "face": "(010)", "cells_in_the_ending": 1, "outer_planes_before_relaxing": "O₂, Bi₂ at 1.3 Å, O₂ at 2.3 Å (the cut goes through a plane of O₄, and leaves it partly filled, with O₂)", "on_the_relaxed_bare_face": "each element's outermost atom lies at a depth of 0.0 Å for O, 0.3 Å for Bi and 4.2 Å for Te", "note": "The lattice lengths are the unstrained crystal's, and the bare levels the strained film's.", "hse06_gap_eV": 2.97, "r2scan_rvv10_gap_without_spin_orbit_coupling_eV": 2.15, "spin_orbit_coupling_included": true, "bare_ionisation_energy_eV": 7.28, "bare_electron_affinity_eV": 4.32}, "fit": "3 cells of Bi₂TeO₆(010) on 2 of GeSe(001), with [10-1] along [010], in 82.6 Å² and 242 atoms; the film is strained by −0.3% and −4.2% in the plane and +2.1% along its normal", "values": {"valence_offset_eV": -2.14, "conduction_offset_eV": -0.51, "work_of_separation_J_per_m2": 0.78, "shortest_distance_across_A": 1.8, "interface_dipole_eV": 0.28, "alignment": "staggered (type II), with the lower conduction edge in Bi₂TeO₆ and the higher valence edge in GeSe"}, "standard_errors": {}, "definitions": {"valence_offset_eV": "The film's valence edge less the substrate's.", "conduction_offset_eV": "The film's conduction edge less the substrate's.", "work_of_separation_J_per_m2": "The energy to part the interface into two relaxed slabs, with the film still strained.", "shortest_distance_across_A": "The shortest distance between an atom of the substrate and one of the film.", "interface_dipole_eV": "How far joining raises the film's levels against the substrate's, from where a common vacuum level puts them."}, "search": ["the learned potential PET-MAD, with D3's dispersion, relaxed 32 placings, and has a work of separation of 0.78 J/m² for this one", "GeSe ends, before relaxing and in one cell of its face, in Ge, Se₂ at 1.8 Å, Ge at 2.3 Å", "Bi₂TeO₆ ends, before relaxing and in one cell of its face, in O₂, Bi₂ at 1.3 Å, O₂ at 2.3 Å (the cut goes through a plane of O₄, and leaves it partly filled, with O₂)"], "other_endings": [], "bonding": "shortest distance across 1.80 Å (O–Ge, the film's atom first); contacts within 1.17 times their covalent radii and 0.7 Å of both atoms' shortest: O–Ge 3.6 per nm² at 1.80–1.86 Å", "structure": {"cell_A": [[-7.571, 0.0, 0.0], [-3.785, -10.904, 0.0], [0.0, 0.0, 64.0]], "symbols": "Ge Se Se Ge Ge Se Se Ge Ge Se Se Ge Ge Se Se Ge Ge Se Se Ge Ge Se Se Ge Ge Se Se Ge Ge Se Se Ge Ge Se Se Ge Ge Se Se Ge Ge Se Se Ge Ge Se Se Ge Ge Se Se Ge Ge Se Se Ge Ge Se Se Ge Ge Se Se Ge Ge Se Se Ge Ge Se Se Ge Ge Se Se Ge Ge Se Se Ge O O Bi Bi O O O O Te Te O O O O Bi Bi O O O O Bi Bi O O O O Te Te O O O O Bi Bi O O O O Bi Bi O O O O Te Te O O O O Bi Bi O O O O Bi Bi O O O O Te Te O O O O Bi Bi O O O O Bi Bi O O O O Te Te O O O O Bi Bi O O O O Bi Bi O O O O Te Te O O O O Bi Bi O O O O Bi Bi O O O O Te Te O O O O Bi Bi O O O O Bi Bi O O O O Te Te O O O O Bi Bi O O O O Bi Bi O O O O Te Te O O O O Bi Bi O O", "substrate_atoms": 80, "positions_from_the_learned_potential_A": [[-4.73, -10.39, 7.18], [-6.62, -9.37, 8.54], [-4.73, -1.71, 8.46], [-6.63, -6.8, 9.01], [-6.63, -1.33, 10.14], [-4.73, -7.1, 10.67], [-6.62, -3.82, 10.76], [-4.73, -9.61, 11.33], [-4.73, -4.09, 12.45], [-6.62, -9.29, 13.01], [-4.73, -1.61, 13.12], [-6.62, -6.8, 13.6], [-6.62, -1.34, 14.82], [-4.73, -7.06, 15.3], [-6.62, -3.84, 15.4], [-4.73, -9.56, 15.88], [-4.73, -4.11, 17.1], [-6.62, -9.29, 17.58], [-4.73, -1.61, 17.69], [-6.62, -6.8, 18.17], [-6.62, -1.34, 19.39], [-4.73, -7.06, 19.87], [-6.62, -3.84, 19.97], [-4.73, -9.56, 20.45], [-4.73, -4.11, 21.67], [-6.62, -9.29, 22.15], [-4.73, -1.61, 22.26], [-6.62, -6.8, 22.74], [-6.62, -1.34, 23.96], [-4.73, -7.06, 24.44], [-6.61, -3.82, 24.56], [-4.72, -9.55, 25.09], [-4.72, -4.14, 26.26], [-6.68, -9.29, 26.74], [-4.67, -1.65, 26.95], [-6.62, -6.8, 27.34], [-6.6, -1.29, 28.57], [-4.74, -7.54, 28.84], [-6.4, -3.72, 29.54], [-4.44, -6.41, 31.02], [-8.52, -10.39, 7.18], [-10.41, -9.37, 8.54], [-0.95, -1.71, 8.46], [-2.84, -6.8, 9.01], [-2.84, -1.33, 10.14], [-8.52, -7.1, 10.67], [-2.84, -3.82, 10.76], [-8.52, -9.61, 11.33], [-8.52, -4.09, 12.45], [-10.41, -9.29, 13.01], [-0.95, -1.61, 13.12], [-2.84, -6.8, 13.6], [-2.84, -1.34, 14.82], [-8.52, -7.06, 15.3], [-2.84, -3.84, 15.4], [-8.52, -9.56, 15.88], [-8.52, -4.11, 17.1], [-10.41, -9.29, 17.58], [-0.95, -1.61, 17.69], [-2.84, -6.8, 18.17], [-2.84, -1.34, 19.39], [-8.52, -7.06, 19.87], [-2.84, -3.84, 19.97], [-8.52, -9.56, 20.45], [-8.52, -4.11, 21.67], [-10.41, -9.29, 22.15], [-0.95, -1.61, 22.26], [-2.84, -6.8, 22.74], [-2.84, -1.34, 23.96], [-8.52, -7.06, 24.44], [-2.82, -3.85, 24.58], [-8.5, -9.57, 25.0], [-8.51, -4.12, 26.26], [-10.32, -9.31, 26.74], [-0.89, -1.65, 26.91], [-2.82, -6.81, 27.36], [-2.75, -1.48, 28.62], [-8.49, -7.1, 29.17], [-2.94, -3.97, 29.02], [-8.47, -4.78, 29.83], [-8.44, -8.73, 56.82], [-5.89, -9.88, 56.8], [-6.71, -8.25, 55.85], [-2.48, -0.71, 55.77], [-7.62, -9.82, 54.48], [-8.46, -7.03, 54.48], [-10.02, -9.71, 53.16], [-4.79, -1.06, 53.23], [-8.13, -10.13, 52.69], [-8.15, -6.51, 52.68], [-6.25, -10.55, 52.22], [-7.67, -8.31, 52.2], [-8.45, -10.35, 50.84], [-4.14, -9.82, 50.83], [-6.22, -1.02, 49.8], [-10.05, -8.34, 49.81], [-4.34, -1.02, 48.53], [-10.04, -10.13, 48.53], [-6.3, -10.13, 48.43], [-8.14, -8.33, 48.44], [-4.42, -10.15, 47.18], [-8.14, -10.09, 47.14], [-9.76, -8.08, 46.09], [-6.49, -8.62, 46.07], [-4.38, -0.65, 44.65], [-10.42, -10.12, 44.72], [-10.06, -8.3, 44.25], [-6.27, -8.29, 44.24], [-8.17, -8.68, 43.86], [-5.91, -10.1, 43.8], [-10.34, -8.54, 42.42], [-6.03, -0.74, 42.41], [-4.32, -10.11, 41.38], [-8.16, -10.16, 41.39], [-10.02, -10.11, 40.12], [-4.37, -1.04, 40.11], [-8.19, -8.31, 40.01], [-6.24, -10.14, 40.02], [-6.31, -8.34, 38.76], [-2.46, -1.01, 38.72], [-7.87, -9.9, 37.67], [-8.38, -6.8, 37.65], [-10.07, -9.66, 36.11], [-4.94, -1.04, 36.17], [-8.16, -10.12, 35.82], [-4.39, -10.12, 35.82], [-6.28, -10.53, 35.35], [-7.74, -8.3, 35.3], [-8.61, -10.35, 33.94], [-4.17, -2.5, 33.92], [-4.43, -0.78, 32.23], [-10.02, -8.67, 32.86], [-6.34, -10.58, 32.16], [-9.83, -10.32, 31.64], [-4.66, -5.09, 56.82], [-9.68, -6.25, 56.8], [-2.92, -4.62, 55.85], [-10.05, -7.98, 55.77], [-3.83, -6.18, 54.48], [-4.68, -3.4, 54.48], [-6.24, -6.07, 53.16], [-4.79, -8.32, 53.23], [-4.34, -6.49, 52.69], [-4.37, -2.87, 52.68], [-2.46, -6.91, 52.22], [-3.89, -4.67, 52.2], [-4.66, -6.72, 50.84], [-7.92, -6.19, 50.83], [-6.22, -8.29, 49.8], [-6.27, -4.71, 49.81], [-4.34, -8.29, 48.53], [-6.26, -6.49, 48.53], [-2.52, -6.5, 48.43], [-4.35, -4.69, 48.44], [-8.2, -6.52, 47.18], [-4.35, -6.46, 47.14], [-5.98, -4.45, 46.09], [-2.7, -4.98, 46.07], [-4.38, -7.92, 44.65], [-6.63, -6.48, 44.72], [-6.27, -4.66, 44.25], [-2.49, -4.66, 44.24], [-4.39, -5.04, 43.86], [-9.69, -6.47, 43.8], [-6.56, -4.9, 42.42], [-6.03, -8.01, 42.41], [-8.11, -6.47, 41.38], [-4.38, -6.53, 41.39], [-6.24, -6.48, 40.12], [-4.37, -8.31, 40.11], [-4.41, -4.68, 40.01], [-2.46, -6.51, 40.02], [-2.52, -4.7, 38.76], [-10.03, -8.28, 38.72], [-4.08, -6.27, 37.67], [-4.6, -3.16, 37.65], [-6.3, -6.02, 36.17], [-4.93, -8.3, 36.14], [-4.4, -6.46, 35.82], [-8.2, -6.48, 35.81], [-2.52, -6.93, 35.36], [-3.89, -4.64, 35.33], [-4.85, -6.63, 33.96], [-4.19, -9.62, 33.9], [-6.03, -8.29, 33.02], [-6.72, -4.77, 32.85], [-4.27, -8.17, 31.74], [-6.23, -6.5, 31.6], [-0.87, -1.46, 56.82], [-5.89, -2.61, 56.8], [-6.71, -0.98, 55.85], [-6.27, -4.34, 55.77], [-7.62, -2.55, 54.48], [-4.68, -10.67, 54.48], [-2.45, -2.44, 53.16], [-8.58, -4.69, 53.23], [-8.13, -2.86, 52.69], [-4.37, -10.14, 52.68], [-6.25, -3.28, 52.22], [-7.67, -1.04, 52.2], [-8.45, -3.08, 50.84], [-4.14, -2.55, 50.83], [-2.43, -4.66, 49.8], [-2.48, -1.08, 49.81], [-8.13, -4.66, 48.53], [-2.47, -2.86, 48.53], [-6.3, -2.86, 48.43], [-0.57, -1.06, 48.44], [-4.42, -2.89, 47.18], [-8.14, -2.82, 47.14], [-2.19, -0.82, 46.09], [-6.49, -1.35, 46.07], [-8.16, -4.28, 44.65], [-2.84, -2.85, 44.72], [-2.49, -1.03, 44.25], [-6.27, -1.02, 44.24], [-0.6, -1.41, 43.86], [-5.91, -2.83, 43.8], [-2.77, -1.27, 42.42], [-2.25, -4.37, 42.41], [-4.32, -2.84, 41.38], [-8.16, -2.89, 41.39], [-2.45, -2.84, 40.12], [-8.15, -4.68, 40.11], [-0.62, -1.04, 40.01], [-6.24, -2.87, 40.02], [-6.31, -1.07, 38.76], [-6.25, -4.64, 38.72], [-7.87, -2.63, 37.67], [-4.6, -10.43, 37.65], [-2.51, -2.38, 36.13], [-8.73, -4.67, 36.13], [-8.19, -2.84, 35.82], [-4.42, -2.84, 35.8], [-6.32, -3.32, 35.37], [-7.77, -1.02, 35.17], [-8.51, -3.15, 33.89], [-7.94, -6.15, 33.9], [-2.72, -4.1, 32.89], [-0.93, -0.97, 32.48], [-8.54, -4.83, 31.64], [-2.41, -2.32, 31.78]], "relaxed_positions_A": [[-4.73, -10.39, 7.18], [-6.62, -9.37, 8.54], [-4.73, -1.71, 8.46], [-6.63, -6.8, 9.01], [-6.63, -1.33, 10.14], [-4.73, -7.1, 10.67], [-6.62, -3.82, 10.76], [-4.73, -9.61, 11.33], [-4.73, -4.09, 12.45], [-6.62, -9.29, 13.01], [-4.73, -1.61, 13.12], [-6.62, -6.8, 13.6], [-6.62, -1.34, 14.82], [-4.73, -7.06, 15.3], [-6.62, -3.84, 15.4], [-4.73, -9.56, 15.88], [-4.73, -4.11, 17.1], [-6.62, -9.29, 17.58], [-4.73, -1.61, 17.69], [-6.62, -6.8, 18.17], [-6.62, -1.34, 19.39], [-4.73, -7.06, 19.87], [-6.62, -3.84, 19.97], [-4.73, -9.56, 20.45], [-4.73, -4.11, 21.67], [-6.62, -9.29, 22.15], [-4.73, -1.61, 22.26], [-6.62, -6.8, 22.74], [-6.62, -1.34, 23.96], [-4.73, -7.06, 24.44], [-6.61, -3.81, 24.57], [-4.73, -9.53, 25.1], [-4.75, -4.11, 26.31], [-6.7, -9.23, 26.74], [-4.7, -1.6, 26.99], [-6.66, -6.73, 27.3], [-6.64, -1.28, 28.62], [-4.79, -7.48, 28.78], [-6.41, -3.73, 29.49], [-4.5, -6.24, 30.92], [-8.52, -10.39, 7.18], [-10.41, -9.37, 8.54], [-0.95, -1.71, 8.46], [-2.84, -6.8, 9.01], [-2.84, -1.33, 10.14], [-8.52, -7.1, 10.67], [-2.84, -3.82, 10.76], [-8.52, -9.61, 11.33], [-8.52, -4.09, 12.45], [-10.41, -9.29, 13.01], [-0.95, -1.61, 13.12], [-2.84, -6.8, 13.6], [-2.84, -1.34, 14.82], [-8.52, -7.06, 15.3], [-2.84, -3.84, 15.4], [-8.52, -9.56, 15.88], [-8.52, -4.11, 17.1], [-10.41, -9.29, 17.58], [-0.95, -1.61, 17.69], [-2.84, -6.8, 18.17], [-2.84, -1.34, 19.39], [-8.52, -7.06, 19.87], [-2.84, -3.84, 19.97], [-8.52, -9.56, 20.45], [-8.52, -4.11, 21.67], [-10.41, -9.29, 22.15], [-0.95, -1.61, 22.26], [-2.84, -6.8, 22.74], [-2.84, -1.34, 23.96], [-8.52, -7.06, 24.44], [-2.83, -3.82, 24.63], [-8.52, -9.55, 25.01], [-8.5, -4.06, 26.31], [-10.35, -9.24, 26.75], [-0.89, -1.56, 26.87], [-2.86, -6.74, 27.33], [-2.73, -1.41, 28.63], [-8.54, -7.06, 29.13], [-2.92, -3.88, 29.02], [-8.48, -4.76, 29.88], [-8.49, -8.81, 56.88], [-5.94, -9.97, 56.86], [-6.75, -8.34, 55.9], [-2.53, -0.79, 55.83], [-7.66, -9.9, 54.54], [-8.51, -7.12, 54.53], [-10.07, -9.79, 53.22], [-4.84, -1.14, 53.28], [-8.17, -10.21, 52.74], [-8.2, -6.59, 52.74], [-6.29, -10.63, 52.28], [-7.72, -8.39, 52.26], [-8.49, -10.44, 50.9], [-4.18, -9.91, 50.89], [-6.26, -1.11, 49.86], [-10.1, -8.43, 49.87], [-4.39, -1.11, 48.59], [-10.09, -10.21, 48.58], [-6.35, -10.22, 48.49], [-8.18, -8.41, 48.5], [-4.46, -10.24, 47.23], [-8.18, -10.18, 47.2], [-9.81, -8.17, 46.14], [-6.54, -8.7, 46.13], [-4.42, -0.73, 44.7], [-10.46, -10.2, 44.78], [-10.1, -8.38, 44.31], [-6.32, -8.38, 44.3], [-8.22, -8.76, 43.92], [-5.95, -10.19, 43.86], [-10.39, -8.62, 42.48], [-6.08, -0.82, 42.47], [-4.37, -10.19, 41.44], [-8.21, -10.25, 41.45], [-10.07, -10.2, 40.17], [-4.41, -1.13, 40.17], [-8.24, -8.4, 40.07], [-6.29, -10.23, 40.08], [-6.35, -8.42, 38.81], [-2.5, -1.09, 38.78], [-7.91, -9.99, 37.73], [-8.43, -6.88, 37.71], [-10.03, -9.69, 36.3], [-5.04, -1.14, 36.24], [-8.24, -10.21, 35.88], [-4.44, -10.16, 35.88], [-6.49, -10.68, 35.43], [-7.75, -8.38, 35.36], [-8.78, -10.45, 34.02], [-4.2, -2.61, 34.03], [-4.37, -0.77, 32.29], [-9.81, -8.65, 32.74], [-6.23, -10.78, 32.38], [-9.07, -9.99, 31.36], [-4.7, -5.18, 56.88], [-9.73, -6.33, 56.86], [-2.97, -4.7, 55.9], [-10.1, -8.06, 55.83], [-3.88, -6.27, 54.54], [-4.72, -3.48, 54.53], [-6.28, -6.16, 53.22], [-4.84, -8.41, 53.28], [-4.39, -6.58, 52.74], [-4.41, -2.96, 52.74], [-2.51, -7.0, 52.28], [-3.93, -4.76, 52.26], [-4.71, -6.8, 50.9], [-7.97, -6.27, 50.89], [-6.26, -8.38, 49.86], [-6.31, -4.8, 49.87], [-4.39, -8.38, 48.59], [-6.3, -6.58, 48.58], [-2.56, -6.58, 48.49], [-4.4, -4.78, 48.5], [-8.25, -6.61, 47.23], [-4.4, -6.54, 47.2], [-6.02, -4.53, 46.14], [-2.75, -5.07, 46.13], [-4.42, -8.0, 44.7], [-6.68, -6.57, 44.78], [-6.32, -4.75, 44.31], [-2.53, -4.74, 44.3], [-4.43, -5.13, 43.92], [-9.74, -6.55, 43.86], [-6.6, -4.99, 42.48], [-6.08, -8.09, 42.47], [-8.15, -6.56, 41.44], [-4.42, -6.61, 41.45], [-6.28, -6.56, 40.17], [-4.41, -8.4, 40.17], [-4.45, -4.76, 40.07], [-2.5, -6.59, 40.08], [-2.57, -4.79, 38.81], [-10.08, -8.36, 38.78], [-4.13, -6.35, 37.73], [-4.64, -3.25, 37.71], [-6.36, -6.09, 36.23], [-4.97, -8.31, 36.29], [-4.45, -6.54, 35.88], [-8.23, -6.61, 35.87], [-2.56, -7.0, 35.45], [-3.95, -4.73, 35.44], [-4.85, -6.72, 34.04], [-3.96, -9.79, 33.28], [-5.7, -8.5, 32.88], [-6.76, -4.94, 32.96], [-4.05, -7.92, 31.58], [-6.22, -6.51, 31.58], [-0.92, -1.54, 56.88], [-5.94, -2.7, 56.86], [-6.75, -1.07, 55.9], [-6.31, -4.43, 55.83], [-7.66, -2.64, 54.54], [-4.72, -10.75, 54.53], [-2.5, -2.53, 53.22], [-8.62, -4.78, 53.28], [-8.17, -2.94, 52.74], [-4.41, -10.23, 52.74], [-6.29, -3.36, 52.28], [-7.72, -1.12, 52.26], [-8.49, -3.17, 50.9], [-4.18, -2.64, 50.89], [-2.48, -4.74, 49.86], [-2.53, -1.16, 49.87], [-8.17, -4.74, 48.59], [-2.52, -2.94, 48.58], [-6.35, -2.95, 48.49], [-0.61, -1.14, 48.5], [-4.46, -2.97, 47.23], [-8.18, -2.91, 47.2], [-2.24, -0.9, 46.14], [-6.54, -1.43, 46.13], [-8.21, -4.37, 44.7], [-2.89, -2.93, 44.78], [-2.53, -1.11, 44.31], [-6.32, -1.11, 44.3], [-0.65, -1.49, 43.92], [-5.95, -2.92, 43.86], [-2.82, -1.35, 42.48], [-2.29, -4.46, 42.47], [-4.37, -2.92, 41.44], [-8.21, -2.98, 41.45], [-2.5, -2.93, 40.17], [-8.2, -4.76, 40.17], [-0.67, -1.13, 40.07], [-6.29, -2.96, 40.08], [-6.35, -1.15, 38.81], [-6.29, -4.73, 38.78], [-7.91, -2.72, 37.73], [-4.64, -10.52, 37.71], [-2.55, -2.55, 36.23], [-8.72, -4.8, 36.3], [-8.24, -3.0, 35.88], [-4.48, -2.92, 35.87], [-6.36, -3.45, 35.48], [-7.96, -1.31, 35.07], [-8.56, -3.47, 34.0], [-8.03, -6.25, 34.0], [-2.79, -4.22, 32.96], [-0.83, -1.18, 32.71], [-8.56, -4.89, 31.67], [-2.44, -2.43, 31.96]], "largest_force_eV_per_A": 0.076}, "notes_on_the_results": {"warnings": ["The slab of Bi₂TeO₆ carries a field, by which its levels are put 0.18 eV higher at the interface than in its middle. The values are less sure for that.", "Bi₂TeO₆'s bare levels, and so the dipole, are those of its partly filled plane, and may be far from a real surface's. So may the line-up, where the crystals hardly bond.", "The joined cell has rearranged, moving an atom of Ge in GeSe by 2.1 Å and an atom of O in Bi₂TeO₆ by 2.4 Å, and another search could end elsewhere.", "The crystals have begun to react or mix, and the values include that. These atoms have lost at least half of their shortest bonds to their own crystal, and are bonded to the other: 1 Ge of GeSe (from Se to O).", "The calculated cell of GeSe differs in shape from its measured one by over 5%, so the fit and the strains may not be the real crystal's.", "Alone, the slab of Bi₂TeO₆ has rearranged, moving an atom of O by 2.2 Å. Its bare levels are that slab's, and the work is measured against it.", "In the joined cell, through much of the slab of Bi₂TeO₆, some distances between neighbours have changed by about 0.6 Å beyond any strain, so it may no longer have the structure that is named."]}, "run_times": ["structure search with the learned potential PET-MAD and D3 (242 atoms): 848 s on 16 vCPUs (AMD EPYC).", "r²SCAN+rVV10 potentials and edges of a bulk crystal in our DFT code, 2 runs (8 to 18 atoms): 7 to 8 s each on 16 vCPUs (AMD EPYC).", "HSE06 band edges of a bulk crystal in our DFT code, 2 runs (8 to 18 atoms): 10 to 26 s each on 16 vCPUs (AMD EPYC, Intel Xeon).", "r²SCAN+rVV10 relaxation of a slab in our DFT code, 3 runs (80 to 242 atoms): 69 to 3,264 s each on 16 vCPUs (AMD EPYC, Intel Xeon).", "r²SCAN+rVV10 single point of a slab in our DFT code (242 atoms): 457 s on 60 vCPUs (Intel Xeon).", "r²SCAN+rVV10 single point of a slab in our DFT code, 2 runs (80 to 162 atoms): 65 to 304 s each on 16 vCPUs (AMD EPYC, Intel Xeon)."]}